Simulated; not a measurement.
{"formula": "CrFeAl2", "space_group": "Fm-3m", "property": "magnetic ground state among collinear orders", "method": {"name": "r²SCAN", "program": "dft", "known_error": "On metals of V to Ni other than oxides and halides in our tests, it told rightly whether a magnet has a net moment or is an antiferromagnet in 82 of 96, made strong magnets' net moments 14% too large on average, and gave moments to 13 of 22 that have no magnetic order. Its competing phases and elements may have used any of our builds. Put on one zero, their energies agreed within 0.13 meV per atom in nine of ten, but about one magnetic run in fifty ended in another state."}, "notes": ["The moments are spins alone, and a site's is that within a sphere whose radius is about 0.4 of its atom's shortest bond.", "Moments that are too large can reverse the polarisation's sign, as they do in iron.", "r²SCAN puts the magnetic metals Cr, Fe and Co too low in energy beside many of their compounds, so one that has been made can seem unstable, most of all where that element is among its competing phases.", "In our tests r²SCAN made most magnetic metals' net moments too large, a few by over half. A weak moment can be several times too large, and even a large one may not be real."], "caution": "Some of these results are doubtful; see the notes after them.", "values": {"magnetic_order": "ferromagnetic", "kind_of_order_is_decided_in_this_method": true, "net_moment_μB_per_formula_unit": 3.27, "magnetisation_T": 0.74, "site_moments_μB": {"Cr": 3.03, "Fe": -0.03}, "spin_polarisation_at_fermi_level_percent": -37, "list_of_orders": [{"order": "parallel spins", "energy_meV_per_magnetic_atom": 0}, {"order": "spins opposed in 5/6 of the Cr–Fe pairs at 2.95 Å and half at 5.11 Å (0.4 μB on Fe)", "energy_meV_per_magnetic_atom": 169}, {"order": "spins opposed in half of the Cr–Fe pairs at 2.95 Å and none at 5.11 Å (1.0 to 1.4 μB on Fe)", "energy_meV_per_magnetic_atom": 231}, {"order": "spins opposed in half of the Cr–Fe pairs at 2.95 Å and half at 5.11 Å (1.4 μB on Fe)", "energy_meV_per_magnetic_atom": 240}]}, "structure": {"cell": {"a": 5.903}, "sites": [["Cr", "4a", 0, 0, 0], ["Fe", "4b", 0.5, 0.5, 0.5], ["Al", "8c", 0.25, 0.25, 0.25]], "relaxed_in": "r²SCAN", "starting_structure": "a calculated one from the Alexandria database"}, "ground_state": {"method": "r²SCAN", "program": "dft", "energy_above_hull_meV_per_atom": 52}, "notes_on_the_results": {"notes": ["By their coarse meshes of k-points, the list's energies can be several meV off.", "The polarisation is averaged over about 0.1 eV, and is negative since it favours the minority spin.", "This is the lowest state found from 13 collinear starts. The list's distances and energies, per Cr, are from rougher runs with fewer k-points, on the structure relaxed from parallel spins. With the two compared states relaxed and with the full k-points, the best other state of this shape (spins opposed in half of the pairs at 2.95 Å and half at 5.11 Å) lies 201 meV per Cr higher. One opposed order ends in a cell of another shape, which differs from this one by a strain of up to 12%, and lies 177 meV per Cr above this state. That isn't a coupling of the spins. An order that turns over less often, as with two layers up and two down, or unevenly, as with one spin in four, lies closer to parallel spins, at +169 meV per Cr in the rougher runs, but isn't counted as the best other state. The list leaves out further states, from +273 up."]}}